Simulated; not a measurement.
{"formula": "LaIClF", "space_group": "R3m", "property": "refractive index and optical absorption", "method": {"name": "r²SCAN+rVV10 by independent particles, moved to HSE06's gap, without excitons, local fields, phonons or spin–orbit coupling", "program": "dft", "known_error": "In our tests on 54 crystals with direct gaps over 1.2 eV, it missed the refractive index measured below the gap by 3% on average, while Abbe numbers were about a quarter too high, and absorption near the edge was often only half the measured."}, "notes": ["The onsets rest on HSE06's gap, which is too narrow in such halides, and leave out excitons, which lower a real edge and so take back part of that error. In our tests on five, that gap lay from 1.5 eV under the measured edge of absorption to 0.3 above it.", "Coordinates of k are in the reciprocal axes of the conventional cell.", "The remaining notes are on the crystal's structure and ground state.", "The gap of a halide in r²SCAN+rVV10 is typically 25 to 35% too narrow, by our tests.", "With spin–orbit coupling a gap in r²SCAN+rVV10 is usually too narrow, so it needn't be nearer the real one than the gap without."], "caution": "Some of these results are doubtful; see the notes after them.", "values": {"refractive_index_at_long_wavelengths": 1.95, "electronic_permittivity": 3.8, "refractive_index_at_589_nm": 2.0, "birefringence_at_long_wavelengths": 0.001, "birefringence_at_589_nm": 0.0, "abbe_number": 25, "onset_of_direct_absorption_at_1_per_μm_eV": 4.16, "onset_above_band_gap_eV": 0.04, "onset_of_direct_absorption_at_10_per_μm_eV": 4.71, "direct_absorption_at_589_nm_per_μm": 0, "efficiency_of_an_ideal_solar_cell_0.5_μm_thick_by_direct_absorption_percent": 0.0}, "structure": {"cell": {"a": 4.226, "c": 21.346}, "sites": [["La", "3a", 0, 0, 0], ["I", "3a", 0, 0, 0.4396], ["Cl", "3a", 0, 0, 0.2533], ["F", "3a", 0, 0, 0.6661]], "relaxed_in": "r²SCAN+rVV10", "starting_structure": "a calculated one from the Alexandria database"}, "ground_state": {"method": "r²SCAN+rVV10", "program": "dft", "energy_above_hull_meV_per_atom": 23, "magnetic_order": "none"}, "notes_on_the_results": {"notes": ["Every transition is moved up by 0.80 eV, which makes the least direct gap 4.16 eV, as in HSE06. The band gap in HSE06 is 4.12 eV, and without phonons nothing is absorbed between the two.", "The transition across r²SCAN+rVV10's least direct gap, at the zone-boundary point k = (0, 0, 1.5), is allowed: its Kane energy 2|p|²/m is 1.16 eV, as a mean over polarisations (1.7 across c and 0.00 along c). That is summed over the 2 transitions within about 0.03 eV of the lowest.", "Some polarisation reaches 1 per μm at 4.16 eV, and at 4.37 eV all of them do, a spread of 0.21 eV. By axis, it is first reached at 4.16 eV across c and 4.37 eV along c.", "Up to 11 eV, the mean ε₂, smoothed by 0.1 eV, has 5 peaks, of which the lowest in energy and the most prominent are 2.2 at 5.2 eV, 6.1 at 7.4 eV, 4.9 at 9.8 eV and 4.0 at 10.6 eV.", "Local fields would lower the index and the absorption most for light polarised perpendicular to its layers. In our tests on four layered semiconductors, that index less the one within the layers was 0.2 to 0.6 too high, so a large birefringence may be half the real one, and a small one many times too small or of the wrong sign. If p, d or f levels of I form a band edge, spin–orbit coupling mixes them, which can shrink the spread between polarisations. r²SCAN+rVV10 misplaces the f levels of La, so the transitions from or to them are unreliable.", "Spin–orbit coupling, which is left out, narrows the least direct gap by 0.36 eV, and may move the onsets by as much."]}, "run_times": {"this_property": ["HSE06 single point with band energies (4 atoms, 49 k-points, bands at 3 k-points): 12 s on 16 vCPUs (Intel Xeon).", "r²SCAN+rVV10 single point with independent-particle optics (4 atoms, 196 k-points, 54 bands, k·p interpolation between the k-points): 38 s on 4 vCPUs (Intel Xeon).", "r²SCAN+rVV10 single point with independent-particle optics (4 atoms, 196 k-points, 1 k-point for the optics, 22 empty bands): 27 s on 4 vCPUs (Intel Xeon).", "Together these used 7.5 vCPU-minutes."]}}